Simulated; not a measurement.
{"material": "amorphous Y₀.₆Mg₀.₄O₁.₃ on 4H-SiC", "family": "amorphous insulators on GaN and silicon carbide", "design": {"channel": "4H-SiC", "host": "Y", "guest": "Mg", "share": 0.4, "nitrogen": 0}, "what": "one periodic stack of amorphous Y₀.₆Mg₀.₄O₁.₃ and 4H-SiC(0001), with two interfaces", "formula": "Mg17Y26C120H24O68Si120", "method": "Quenched from the melt with the learned potential PET-MAD, and partly relaxed in r²SCAN with the channel's inner planes held. The barriers use this stack's line-up, HSE06 edges for the channel, and dielectric-dependent PBE0 edges for the vibrating glass. The channel is two mirrored halves, whose backs are capped with hydrogen and face each other across a gap.", "check_against_measurements": {"summary": "Barriers for holes were compared with 18 photoemission values from three groups, mostly of simple oxides on GaN. A change of insulator within one group's values was 0.63 eV off, against 1.03 eV for predicting no change, but among the metal oxides alone it was hardly better than predicting no change. Barriers for electrons failed the same check (1.6 eV off, no better than no change), and oxynitrides, the interface's own dipole and the other properties are unchecked.", "properties": {"barrier for holes": {"bar": "missed, with an error in a change of 0.63 eV, where 0.5 was allowed and predicting no change gives 1.03", "least_change_taken_as_resolved": "0.65 eV"}}, "failed": {"barrier for electrons": "an error in a change of 1.63 eV, against a bar of 0.50 and 1.60 for predicting no change"}}, "known_limit": "Against 12 measured cases on GaN and SiC, ten of this method's conduction edges were within about 0.8 eV, as often high as low. MgO's was about 3 eV too low, and that of an oxide of Al and Ti 1.5 eV too high. So a change in the barrier for electrons between insulators was no better than predicting none.", "caveats": ["By our own rule, a cell is partly crystallised if its cations' strongest Bragg peak is over half a perfect crystal's. Glassy ones have 0.15 to 0.4 of it, and some lie between.", "The hybrid's gaps of these glasses can miss those of real films by about 2 eV either way. Silica's is 9.9 eV against a measured 8.9 (Afanas'ev and Stesmans, 2000), and MgO's barriers on GaN are 2.3 eV for holes and 0.1 for electrons, against a measured 1.2 and 2.8 (Supardan and colleagues, 2019)."], "quench_ps": 13.8, "partly_crystallised": false, "strongest_bragg_peak_of_the_cations": 0.425, "barriers_ev": {"electrons": 0.317, "holes": 2.123}, "r2scan_gap_at_one_k_point_ev": 1.33, "largest_force_left_ev_angstrom": 0.094, "structure_from_learned_potential": {"lattice_angstrom": [[9.228, 5.328, 0.0], [-9.228, 5.328, 0.0], [0.0, 0.0, 44.787]], "sites_fractional": [["Si", 0.0004, 0.4999, 0.6137], ["Si", 0.1745, 0.8373, 0.6127], ["Si", 0.0011, 0.0087, 0.6116], ["Si", 0.1691, 0.3407, 0.6109], ["Si", 0.3358, 0.6682, 0.6123], ["Si", 0.3374, 0.1701, 0.6131], ["Si", 0.5067, 0.5033, 0.6124], ["Si", 0.6651, 0.8308, 0.6118], ["Si", 0.5037, 0.004, 0.6125], ["Si", 0.6692, 0.3345, 0.6122], ["Si", 0.8432, 0.6764, 0.6115], ["Si", 0.8331, 0.1685, 0.6113], ["C", 0.1674, 0.6671, 0.5988], ["C", 0.3372, 0.0041, 0.5983], ["C", 0.1706, 0.172, 0.5987], ["C", 0.3392, 0.5042, 0.598], ["C", 0.501, 0.8357, 0.5982], ["C", 0.5027, 0.3347, 0.5985], ["C", 0.6715, 0.669, 0.5976], ["C", 0.8322, 0.0006, 0.5979], ["C", 0.6679, 0.1694, 0.5976], ["C", 0.8356, 0.5032, 0.5988], ["C", 0.0084, 0.8428, 0.5984], ["C", 0.0002, 0.3354, 0.5976], ["Si", 0.1665, 0.6665, 0.5562], ["Si", 0.3339, 0.0007, 0.556], ["Si", 0.1675, 0.1674, 0.5559], ["Si", 0.3346, 0.501, 0.5558], ["Si", 0.4999, 0.8338, 0.5559], ["Si", 0.5003, 0.3334, 0.5559], ["Si", 0.6673, 0.6669, 0.5556], ["Si", 0.8329, 0.9998, 0.5556], ["Si", 0.6665, 0.1671, 0.5556], ["Si", 0.8336, 0.5003, 0.5561], ["Si", 0.0016, 0.8351, 0.5559], ["Si", 0.9998, 0.3339, 0.5556], ["C", 0.1667, 0.5, 0.5417], ["C", 0.3333, 0.8333, 0.5417], ["C", 0.1667, 1.0, 0.5417], ["C", 0.3333, 0.3333, 0.5417], ["C", 0.5, 0.6667, 0.5417], ["C", 0.5, 0.1667, 0.5417], ["C", 0.6667, 0.5, 0.5417], ["C", 0.8333, 0.8333, 0.5417], ["C", 0.6667, 1.0, 0.5417], ["C", 0.8333, 0.3333, 0.5417], ["C", 0.0, 0.6667, 0.5417], ["C", 0.0, 0.1667, 0.5417], ["Si", 0.1667, 0.5, 0.4994], ["Si", 0.3333, 0.8333, 0.4994], ["Si", 0.1667, 1.0, 0.4994], ["Si", 0.3333, 0.3333, 0.4994], ["Si", 0.5, 0.6667, 0.4994], ["Si", 0.5, 0.1667, 0.4994], ["Si", 0.6667, 0.5, 0.4994], ["Si", 0.8333, 0.8333, 0.4994], ["Si", 0.6667, 1.0, 0.4994], ["Si", 0.8333, 0.3333, 0.4994], ["Si", 0.0, 0.6667, 0.4994], ["Si", 0.0, 0.1667, 0.4994], ["C", 0.1667, 0.6667, 0.4854], ["C", 0.3333, 0.0, 0.4854], ["C", 0.1667, 0.1667, 0.4854], ["C", 0.3333, 0.5, 0.4854], ["C", 0.5, 0.8333, 0.4854], ["C", 0.5, 0.3333, 0.4854], ["C", 0.6667, 0.6667, 0.4854], ["C", 0.8333, 0.0, 0.4854], ["C", 0.6667, 0.1667, 0.4854], ["C", 0.8333, 0.5, 0.4854], ["C", 0.0, 0.8333, 0.4854], ["C", 0.0, 0.3333, 0.4854], ["Si", 0.1667, 0.6667, 0.4432], ["Si", 0.3333, 0.0, 0.4432], ["Si", 0.1667, 0.1667, 0.4432], ["Si", 0.3333, 0.5, 0.4432], ["Si", 0.5, 0.8333, 0.4432], ["Si", 0.5, 0.3333, 0.4432], ["Si", 0.6667, 0.6667, 0.4432], ["Si", 0.8333, 0.0, 0.4432], ["Si", 0.6667, 0.1667, 0.4432], ["Si", 0.8333, 0.5, 0.4432], ["Si", 0.0, 0.8333, 0.4432], ["Si", 0.0, 0.3333, 0.4432], ["C", 1.0, 0.5, 0.4293], ["C", 0.1667, 0.8333, 0.4293], ["C", 0.0, 0.0, 0.4293], ["C", 0.1667, 0.3333, 0.4293], ["C", 0.3333, 0.6667, 0.4293], ["C", 0.3333, 0.1667, 0.4293], ["C", 0.5, 0.5, 0.4293], ["C", 0.6667, 0.8333, 0.4293], ["C", 0.5, 1.0, 0.4293], ["C", 0.6667, 0.3333, 0.4293], ["C", 0.8333, 0.6667, 0.4293], ["C", 0.8333, 0.1667, 0.4293], ["Si", 1.0, 0.5, 0.387], ["Si", 0.1667, 0.8333, 0.387], ["Si", 0.0, 0.0, 0.387], ["Si", 0.1667, 0.3333, 0.387], ["Si", 0.3333, 0.6667, 0.387], ["Si", 0.3333, 0.1667, 0.387], ["Si", 0.5, 0.5, 0.387], ["Si", 0.6667, 0.8333, 0.387], ["Si", 0.5, 1.0, 0.387], ["Si", 0.6667, 0.3333, 0.387], ["Si", 0.8333, 0.6667, 0.387], ["Si", 0.8333, 0.1667, 0.387], ["C", 0.1667, 0.6667, 0.3729], ["C", 0.3333, 0.0, 0.3729], ["C", 0.1667, 0.1667, 0.3729], ["C", 0.3333, 0.5, 0.3729], ["C", 0.5, 0.8333, 0.3729], ["C", 0.5, 0.3333, 0.3729], ["C", 0.6667, 0.6667, 0.3729], ["C", 0.8333, 0.0, 0.3729], ["C", 0.6667, 0.1667, 0.3729], ["C", 0.8333, 0.5, 0.3729], ["C", 0.0, 0.8333, 0.3729], ["C", 0.0, 0.3333, 0.3729], ["H", 0.1667, 0.6667, 0.349], ["H", 0.3333, 0.0, 0.349], ["H", 0.1667, 0.1667, 0.349], ["H", 0.3333, 0.5, 0.349], ["H", 0.5, 0.8333, 0.349], ["H", 0.5, 0.3333, 0.349], ["H", 0.6667, 0.6667, 0.349], ["H", 0.8333, 0.0, 0.349], ["H", 0.6667, 0.1667, 0.349], ["H", 0.8333, 0.5, 0.349], ["H", 0.0, 0.8333, 0.349], ["H", 0.0, 0.3333, 0.349], ["Si", 0.9972, 0.501, 0.0003], ["Si", 0.1612, 0.84, 0.0004], ["Si", 0.9916, 0.0019, 0.9989], ["Si", 0.1664, 0.335, 0.998], ["Si", 0.3251, 0.6698, 0.0009], ["Si", 0.3298, 0.1666, 0.9991], ["Si", 0.4965, 0.502, 0.9999], ["Si", 0.659, 0.8304, 0.9992], ["Si", 0.4954, 0.9964, 0.9987], ["Si", 0.6645, 0.3387, 0.9987], ["Si", 0.8309, 0.668, 0.9977], ["Si", 0.8285, 0.1671, 0.0087], ["C", 0.1597, 0.6699, 0.0146], ["C", 0.332, 0.0022, 0.0138], ["C", 0.1626, 0.167, 0.0127], ["C", 0.3282, 0.5013, 0.0137], ["C", 0.4962, 0.8332, 0.0142], ["C", 0.4966, 0.3337, 0.0135], ["C", 0.6651, 0.6675, 0.0134], ["C", 0.8262, 0.9987, 0.0143], ["C", 0.6622, 0.1689, 0.0134], ["C", 0.8307, 0.5014, 0.0133], ["C", 0.9932, 0.8363, 0.0136], ["C", 0.9992, 0.3333, 0.0137], ["Si", 0.1654, 0.6678, 0.0564], ["Si", 0.333, 0.0002, 0.0559], ["Si", 0.1666, 0.1668, 0.0556], ["Si", 0.3327, 0.5, 0.0559], ["Si", 0.499, 0.8329, 0.0561], ["Si", 0.4994, 0.3335, 0.0558], ["Si", 0.6665, 0.6666, 0.0557], ["Si", 0.8322, 0.9986, 0.0571], ["Si", 0.665, 0.1671, 0.0568], ["Si", 0.8327, 0.501, 0.0558], ["Si", 0.9987, 0.8336, 0.0558], ["Si", 0.0012, 0.3342, 0.0569], ["C", 0.1667, 0.5, 0.0702], ["C", 0.3333, 0.8333, 0.0702], ["C", 0.1667, 1.0, 0.0702], ["C", 0.3333, 0.3333, 0.0702], ["C", 0.5, 0.6667, 0.0702], ["C", 0.5, 0.1667, 0.0702], ["C", 0.6667, 0.5, 0.0702], ["C", 0.8333, 0.8333, 0.0702], ["C", 0.6667, 1.0, 0.0702], ["C", 0.8333, 0.3333, 0.0702], ["C", 0.0, 0.6667, 0.0702], ["C", 0.0, 0.1667, 0.0702], ["Si", 0.1667, 0.5, 0.1124], ["Si", 0.3333, 0.8333, 0.1124], ["Si", 0.1667, 1.0, 0.1124], ["Si", 0.3333, 0.3333, 0.1124], ["Si", 0.5, 0.6667, 0.1124], ["Si", 0.5, 0.1667, 0.1124], ["Si", 0.6667, 0.5, 0.1124], ["Si", 0.8333, 0.8333, 0.1124], ["Si", 0.6667, 1.0, 0.1124], ["Si", 0.8333, 0.3333, 0.1124], ["Si", 0.0, 0.6667, 0.1124], ["Si", 0.0, 0.1667, 0.1124], ["C", 0.1667, 0.6667, 0.1265], ["C", 0.3333, 0.0, 0.1265], ["C", 0.1667, 0.1667, 0.1265], ["C", 0.3333, 0.5, 0.1265], ["C", 0.5, 0.8333, 0.1265], ["C", 0.5, 0.3333, 0.1265], ["C", 0.6667, 0.6667, 0.1265], ["C", 0.8333, 0.0, 0.1265], ["C", 0.6667, 0.1667, 0.1265], ["C", 0.8333, 0.5, 0.1265], ["C", 0.0, 0.8333, 0.1265], ["C", 0.0, 0.3333, 0.1265], ["Si", 0.1667, 0.6667, 0.1687], ["Si", 0.3333, 0.0, 0.1687], ["Si", 0.1667, 0.1667, 0.1687], ["Si", 0.3333, 0.5, 0.1687], ["Si", 0.5, 0.8333, 0.1687], ["Si", 0.5, 0.3333, 0.1687], ["Si", 0.6667, 0.6667, 0.1687], ["Si", 0.8333, 0.0, 0.1687], ["Si", 0.6667, 0.1667, 0.1687], ["Si", 0.8333, 0.5, 0.1687], ["Si", 0.0, 0.8333, 0.1687], ["Si", 0.0, 0.3333, 0.1687], ["C", 1.0, 0.5, 0.1826], ["C", 0.1667, 0.8333, 0.1826], ["C", 0.0, 0.0, 0.1826], ["C", 0.1667, 0.3333, 0.1826], ["C", 0.3333, 0.6667, 0.1826], ["C", 0.3333, 0.1667, 0.1826], ["C", 0.5, 0.5, 0.1826], ["C", 0.6667, 0.8333, 0.1826], ["C", 0.5, 1.0, 0.1826], ["C", 0.6667, 0.3333, 0.1826], ["C", 0.8333, 0.6667, 0.1826], ["C", 0.8333, 0.1667, 0.1826], ["Si", 1.0, 0.5, 0.2249], ["Si", 0.1667, 0.8333, 0.2249], ["Si", 0.0, 0.0, 0.2249], ["Si", 0.1667, 0.3333, 0.2249], ["Si", 0.3333, 0.6667, 0.2249], ["Si", 0.3333, 0.1667, 0.2249], ["Si", 0.5, 0.5, 0.2249], ["Si", 0.6667, 0.8333, 0.2249], ["Si", 0.5, 1.0, 0.2249], ["Si", 0.6667, 0.3333, 0.2249], ["Si", 0.8333, 0.6667, 0.2249], ["Si", 0.8333, 0.1667, 0.2249], ["C", 0.1667, 0.6667, 0.239], ["C", 0.3333, 0.0, 0.239], ["C", 0.1667, 0.1667, 0.239], ["C", 0.3333, 0.5, 0.239], ["C", 0.5, 0.8333, 0.239], ["C", 0.5, 0.3333, 0.239], ["C", 0.6667, 0.6667, 0.239], ["C", 0.8333, 0.0, 0.239], ["C", 0.6667, 0.1667, 0.239], ["C", 0.8333, 0.5, 0.239], ["C", 0.0, 0.8333, 0.239], ["C", 0.0, 0.3333, 0.239], ["H", 0.1667, 0.6667, 0.2628], ["H", 0.3333, 0.0, 0.2628], ["H", 0.1667, 0.1667, 0.2628], ["H", 0.3333, 0.5, 0.2628], ["H", 0.5, 0.8333, 0.2628], ["H", 0.5, 0.3333, 0.2628], ["H", 0.6667, 0.6667, 0.2628], ["H", 0.8333, 0.0, 0.2628], ["H", 0.6667, 0.1667, 0.2628], ["H", 0.8333, 0.5, 0.2628], ["H", 0.0, 0.8333, 0.2628], ["H", 0.0, 0.3333, 0.2628], ["O", 0.9931, 0.4851, 0.6502], ["O", 0.5029, 0.0035, 0.963], ["Mg", 0.3464, 0.4443, 0.7467], ["Y", 0.0503, 0.9976, 0.8024], ["Mg", 0.5064, 0.1653, 0.6738], ["O", 0.9294, 0.7655, 0.8173], ["Y", 0.5523, 0.9546, 0.8115], ["O", 0.9671, 0.0055, 0.963], ["Y", 0.4321, 0.2959, 0.7995], ["Mg", 0.7855, 0.9506, 0.9305], ["Mg", 0.9747, 0.78, 0.865], ["Y", 0.9434, 0.7494, 0.7289], ["O", 0.0987, 0.9956, 0.8522], ["O", 0.0575, 0.6257, 0.712], ["O", 0.1851, 0.8665, 0.9001], ["O", 0.0788, 0.9877, 0.7054], ["O", 0.1844, 0.5088, 0.7512], ["Mg", 0.6282, 0.4723, 0.7341], ["O", 0.8601, 0.2072, 0.7581], ["O", 0.3131, 0.747, 0.8079], ["O", 0.0044, 0.4904, 0.9645], ["O", 0.4907, 0.5015, 0.9638], ["O", 0.8426, 0.1451, 0.9135], ["O", 0.5919, 0.854, 0.903], ["Y", 0.2954, 0.7493, 0.8671], ["O", 0.3287, 0.4344, 0.7009], ["Y", 0.5256, 0.6557, 0.6843], ["O", 0.4639, 0.4903, 0.9086], ["O", 0.9961, 0.0189, 0.6491], ["O", 0.4438, 0.3053, 0.7485], ["O", 0.6572, 0.8303, 0.9631], ["O", 0.6589, 0.3366, 0.9621], ["O", 0.7555, 0.316, 0.8542], ["O", 0.5019, 0.0097, 0.6492], ["Mg", 0.7581, 0.3368, 0.8093], ["O", 0.2757, 0.0719, 0.7939], ["O", 0.4165, 0.0414, 0.7119], ["Mg", 0.409, 0.6265, 0.8101], ["O", 0.7252, 0.3129, 0.7107], ["O", 0.8215, 0.1609, 0.6475], ["O", 0.8334, 0.6613, 0.9611], ["O", 0.8595, 0.8716, 0.7601], ["O", 0.7494, 0.6141, 0.8769], ["O", 0.9626, 0.4524, 0.7956], ["Y", 0.6546, 0.1056, 0.8832], ["O", 0.3372, 0.6696, 0.6489], ["Y", 0.7287, 0.5109, 0.9253], ["Y", 0.2915, 0.7452, 0.7455], ["O", 0.154, 0.8554, 0.9642], ["O", 0.1681, 0.3359, 0.9612], ["Y", 0.0761, 0.6836, 0.8039], ["O", 0.6717, 0.3323, 0.6499], ["Y", 0.3219, 0.0924, 0.8713], ["O", 0.6577, 0.4536, 0.8126], ["O", 0.0145, 0.1629, 0.8209], ["O", 0.0689, 0.3515, 0.8767], ["O", 0.8634, 0.692, 0.6479], ["Mg", 0.7094, 0.5215, 0.6661], ["O", 0.418, 0.308, 0.8505], ["O", 0.8194, 0.5601, 0.7567], ["Y", 0.0831, 0.3286, 0.7889], ["O", 0.4152, 0.6341, 0.8546], ["Y", 0.6576, 0.7712, 0.8651], ["Mg", 0.8416, 0.3137, 0.6736], ["O", 0.554, 0.6109, 0.7523], ["Y", 0.0168, 0.3523, 0.9263], ["Mg", 0.3538, 0.8498, 0.6722], ["Y", 0.1689, 0.5165, 0.6843], ["Mg", 0.6383, 0.4204, 0.8565], ["Y", 0.9397, 0.0946, 0.7312], ["O", 0.5248, 0.8941, 0.7614], ["O", 0.9254, 0.4987, 0.9104], ["Mg", 0.4995, 0.159, 0.944], ["O", 0.9981, 0.2898, 0.7004], ["O", 0.1848, 0.8427, 0.6496], ["Mg", 0.0316, 0.8691, 0.6652], ["O", 0.17, 0.3532, 0.6471], ["O", 0.1377, 0.8259, 0.7595], ["Y", 0.3089, 0.4158, 0.8735], ["O", 0.6017, 0.1638, 0.7895], ["O", 0.5274, 0.5096, 0.6488], ["O", 0.2537, 0.609, 0.9074], ["O", 0.3433, 0.1759, 0.6506], ["Y", 0.9725, 0.1083, 0.8683], ["O", 0.7358, 0.0041, 0.8509], ["O", 0.6175, 0.7684, 0.8127], ["Y", 0.7286, 0.6635, 0.7911], ["Y", 0.101, 0.9847, 0.9292], ["Y", 0.6205, 0.1145, 0.7417], ["Mg", 0.7976, 0.9936, 0.668], ["Y", 0.265, 0.0726, 0.7436], ["O", 0.5259, 0.2041, 0.9023], ["Y", 0.9311, 0.4328, 0.7407], ["O", 0.3728, 0.7278, 0.7033], ["O", 0.7263, 0.9465, 0.7097], ["O", 0.2106, 0.1948, 0.9038], ["Y", 0.1349, 0.6851, 0.9347], ["Y", 0.2012, 0.2253, 0.6778], ["O", 0.3118, 0.6791, 0.965], ["Mg", 0.6517, 0.8216, 0.7463], ["O", 0.3296, 0.1675, 0.9617], ["O", 0.322, 0.4283, 0.7967], ["O", 0.0697, 0.6549, 0.8527], ["O", 0.7117, 0.6191, 0.7022], ["Mg", 0.3377, 0.3338, 0.939], ["O", 0.4461, 0.9804, 0.8547], ["O", 0.6583, 0.8212, 0.6484], ["Mg", 0.9533, 0.4552, 0.8682], ["O", 0.9011, 0.9092, 0.8994], ["O", 0.1313, 0.1794, 0.7592], ["Y", 0.4651, 0.6733, 0.9337]]}, "structure_after_r2scan": {"lattice_angstrom": [[9.228, 5.328, 0.0], [-9.228, 5.328, 0.0], [0.0, 0.0, 44.787]], "sites_fractional": [["Si", 0.0042, 0.5, 0.6119], ["Si", 0.1749, 0.835, 0.6126], ["Si", 0.0045, 0.0063, 0.6113], ["Si", 0.17, 0.3383, 0.6108], ["Si", 0.338, 0.6683, 0.6121], ["Si", 0.3404, 0.1685, 0.6137], ["Si", 0.5048, 0.5046, 0.6117], ["Si", 0.6713, 0.8361, 0.6122], ["Si", 0.5042, 0.0018, 0.6129], ["Si", 0.6696, 0.3352, 0.6119], ["Si", 0.8414, 0.6723, 0.6116], ["Si", 0.8352, 0.1717, 0.6113], ["C", 0.1706, 0.6678, 0.5982], ["C", 0.3381, 0.0023, 0.5984], ["C", 0.1732, 0.1707, 0.5987], ["C", 0.3381, 0.5032, 0.5976], ["C", 0.5041, 0.8356, 0.5984], ["C", 0.5034, 0.3359, 0.5986], ["C", 0.6724, 0.6703, 0.5978], ["C", 0.8366, 0.0037, 0.598], ["C", 0.6678, 0.169, 0.5979], ["C", 0.8369, 0.5022, 0.5984], ["C", 0.0075, 0.8387, 0.5985], ["C", 0.0026, 0.3348, 0.5969], ["Si", 0.1674, 0.6668, 0.556], ["Si", 0.3341, 0.0004, 0.5562], ["Si", 0.1681, 0.1672, 0.556], ["Si", 0.3343, 0.5008, 0.5556], ["Si", 0.5005, 0.8337, 0.5561], ["Si", 0.5003, 0.3334, 0.5561], ["Si", 0.6676, 0.6673, 0.5558], ["Si", 0.8336, 0.0005, 0.5558], ["Si", 0.6663, 0.1669, 0.5558], ["Si", 0.8336, 0.5, 0.5559], ["Si", 0.0015, 0.8343, 0.5559], ["Si", 0.0002, 0.3334, 0.5554], ["C", 0.1667, 0.5, 0.5417], ["C", 0.3333, 0.8333, 0.5417], ["C", 0.1667, 1.0, 0.5417], ["C", 0.3333, 0.3333, 0.5417], ["C", 0.5, 0.6667, 0.5417], ["C", 0.5, 0.1667, 0.5417], ["C", 0.6667, 0.5, 0.5417], ["C", 0.8333, 0.8333, 0.5417], ["C", 0.6667, 1.0, 0.5417], ["C", 0.8333, 0.3333, 0.5417], ["C", 0.0, 0.6667, 0.5417], ["C", 0.0, 0.1667, 0.5417], ["Si", 0.1667, 0.5, 0.4994], ["Si", 0.3333, 0.8333, 0.4994], ["Si", 0.1667, 1.0, 0.4994], ["Si", 0.3333, 0.3333, 0.4994], ["Si", 0.5, 0.6667, 0.4994], ["Si", 0.5, 0.1667, 0.4994], ["Si", 0.6667, 0.5, 0.4994], ["Si", 0.8333, 0.8333, 0.4994], ["Si", 0.6667, 1.0, 0.4994], ["Si", 0.8333, 0.3333, 0.4994], ["Si", 0.0, 0.6667, 0.4994], ["Si", 0.0, 0.1667, 0.4994], ["C", 0.1667, 0.6667, 0.4854], ["C", 0.3333, 0.0, 0.4854], ["C", 0.1667, 0.1667, 0.4854], ["C", 0.3333, 0.5, 0.4854], ["C", 0.5, 0.8333, 0.4854], ["C", 0.5, 0.3333, 0.4854], ["C", 0.6667, 0.6667, 0.4854], ["C", 0.8333, 0.0, 0.4854], ["C", 0.6667, 0.1667, 0.4854], ["C", 0.8333, 0.5, 0.4854], ["C", 0.0, 0.8333, 0.4854], ["C", 0.0, 0.3333, 0.4854], ["Si", 0.1667, 0.6667, 0.4432], ["Si", 0.3333, 0.0, 0.4432], ["Si", 0.1667, 0.1667, 0.4432], ["Si", 0.3333, 0.5, 0.4432], ["Si", 0.5, 0.8333, 0.4432], ["Si", 0.5, 0.3333, 0.4432], ["Si", 0.6667, 0.6667, 0.4432], ["Si", 0.8333, 0.0, 0.4432], ["Si", 0.6667, 0.1667, 0.4432], ["Si", 0.8333, 0.5, 0.4432], ["Si", 0.0, 0.8333, 0.4432], ["Si", 0.0, 0.3333, 0.4432], ["C", 1.0, 0.5, 0.4293], ["C", 0.1667, 0.8333, 0.4293], ["C", 0.0, 0.0, 0.4293], ["C", 0.1667, 0.3333, 0.4293], ["C", 0.3333, 0.6667, 0.4293], ["C", 0.3333, 0.1667, 0.4293], ["C", 0.5, 0.5, 0.4293], ["C", 0.6667, 0.8333, 0.4293], ["C", 0.5, 1.0, 0.4293], ["C", 0.6667, 0.3333, 0.4293], ["C", 0.8333, 0.6667, 0.4293], ["C", 0.8333, 0.1667, 0.4293], ["Si", 1.0, 0.5, 0.387], ["Si", 0.1667, 0.8333, 0.387], ["Si", 0.0, 0.0, 0.387], ["Si", 0.1667, 0.3333, 0.387], ["Si", 0.3333, 0.6667, 0.387], ["Si", 0.3333, 0.1667, 0.387], ["Si", 0.5, 0.5, 0.387], ["Si", 0.6667, 0.8333, 0.387], ["Si", 0.5, 1.0, 0.387], ["Si", 0.6667, 0.3333, 0.387], ["Si", 0.8333, 0.6667, 0.387], ["Si", 0.8333, 0.1667, 0.387], ["C", 0.1667, 0.6667, 0.3729], ["C", 0.3333, 0.0, 0.3729], ["C", 0.1667, 0.1667, 0.3729], ["C", 0.3333, 0.5, 0.3729], ["C", 0.5, 0.8333, 0.3729], ["C", 0.5, 0.3333, 0.3729], ["C", 0.6667, 0.6667, 0.3729], ["C", 0.8333, 0.0, 0.3729], ["C", 0.6667, 0.1667, 0.3729], ["C", 0.8333, 0.5, 0.3729], ["C", 0.0, 0.8333, 0.3729], ["C", 0.0, 0.3333, 0.3729], ["H", 0.1667, 0.6667, 0.349], ["H", 0.3333, 0.0, 0.349], ["H", 0.1667, 0.1667, 0.349], ["H", 0.3333, 0.5, 0.349], ["H", 0.5, 0.8333, 0.349], ["H", 0.5, 0.3333, 0.349], ["H", 0.6667, 0.6667, 0.349], ["H", 0.8333, 0.0, 0.349], ["H", 0.6667, 0.1667, 0.349], ["H", 0.8333, 0.5, 0.349], ["H", 0.0, 0.8333, 0.349], ["H", 0.0, 0.3333, 0.349], ["Si", 0.9949, 0.494, 0.0004], ["Si", 0.1612, 0.8335, 0.0002], ["Si", 0.9928, 0.998, 0.9993], ["Si", 0.1659, 0.3301, 0.9982], ["Si", 0.3249, 0.6653, 0.001], ["Si", 0.3291, 0.1606, 0.9993], ["Si", 0.4951, 0.4958, 0.9999], ["Si", 0.656, 0.824, 0.999], ["Si", 0.4958, 0.9923, 0.9989], ["Si", 0.6627, 0.3331, 0.9984], ["Si", 0.831, 0.6634, 0.9974], ["Si", 0.8279, 0.1632, 0.0082], ["C", 0.1587, 0.6642, 0.0144], ["C", 0.3312, 0.9968, 0.0138], ["C", 0.1628, 0.1632, 0.013], ["C", 0.3282, 0.4977, 0.0137], ["C", 0.4953, 0.8289, 0.0144], ["C", 0.4957, 0.329, 0.0136], ["C", 0.6644, 0.6628, 0.0131], ["C", 0.825, 0.9942, 0.0138], ["C", 0.6619, 0.1653, 0.0135], ["C", 0.8294, 0.4969, 0.0131], ["C", 0.9937, 0.832, 0.0134], ["C", 0.9987, 0.3287, 0.0141], ["Si", 0.1651, 0.6668, 0.0562], ["Si", 0.3328, 0.9991, 0.0558], ["Si", 0.1667, 0.1661, 0.0556], ["Si", 0.3326, 0.4993, 0.0558], ["Si", 0.4988, 0.8321, 0.0561], ["Si", 0.4994, 0.3327, 0.0557], ["Si", 0.6662, 0.6657, 0.0555], ["Si", 0.8318, 0.9981, 0.0569], ["Si", 0.6652, 0.1667, 0.0567], ["Si", 0.8323, 0.5001, 0.0556], ["Si", 0.9988, 0.8329, 0.0557], ["Si", 0.0008, 0.3332, 0.057], ["C", 0.1667, 0.5, 0.0702], ["C", 0.3333, 0.8333, 0.0702], ["C", 0.1667, 1.0, 0.0702], ["C", 0.3333, 0.3333, 0.0702], ["C", 0.5, 0.6667, 0.0702], ["C", 0.5, 0.1667, 0.0702], ["C", 0.6667, 0.5, 0.0702], ["C", 0.8333, 0.8333, 0.0702], ["C", 0.6667, 1.0, 0.0702], ["C", 0.8333, 0.3333, 0.0702], ["C", 0.0, 0.6667, 0.0702], ["C", 0.0, 0.1667, 0.0702], ["Si", 0.1667, 0.5, 0.1124], ["Si", 0.3333, 0.8333, 0.1124], ["Si", 0.1667, 1.0, 0.1124], ["Si", 0.3333, 0.3333, 0.1124], ["Si", 0.5, 0.6667, 0.1124], ["Si", 0.5, 0.1667, 0.1124], ["Si", 0.6667, 0.5, 0.1124], ["Si", 0.8333, 0.8333, 0.1124], ["Si", 0.6667, 1.0, 0.1124], ["Si", 0.8333, 0.3333, 0.1124], ["Si", 0.0, 0.6667, 0.1124], ["Si", 0.0, 0.1667, 0.1124], ["C", 0.1667, 0.6667, 0.1265], ["C", 0.3333, 0.0, 0.1265], ["C", 0.1667, 0.1667, 0.1265], ["C", 0.3333, 0.5, 0.1265], ["C", 0.5, 0.8333, 0.1265], ["C", 0.5, 0.3333, 0.1265], ["C", 0.6667, 0.6667, 0.1265], ["C", 0.8333, 0.0, 0.1265], ["C", 0.6667, 0.1667, 0.1265], ["C", 0.8333, 0.5, 0.1265], ["C", 0.0, 0.8333, 0.1265], ["C", 0.0, 0.3333, 0.1265], ["Si", 0.1667, 0.6667, 0.1687], ["Si", 0.3333, 0.0, 0.1687], ["Si", 0.1667, 0.1667, 0.1687], ["Si", 0.3333, 0.5, 0.1687], ["Si", 0.5, 0.8333, 0.1687], ["Si", 0.5, 0.3333, 0.1687], ["Si", 0.6667, 0.6667, 0.1687], ["Si", 0.8333, 0.0, 0.1687], ["Si", 0.6667, 0.1667, 0.1687], ["Si", 0.8333, 0.5, 0.1687], ["Si", 0.0, 0.8333, 0.1687], ["Si", 0.0, 0.3333, 0.1687], ["C", 1.0, 0.5, 0.1826], ["C", 0.1667, 0.8333, 0.1826], ["C", 0.0, 0.0, 0.1826], ["C", 0.1667, 0.3333, 0.1826], ["C", 0.3333, 0.6667, 0.1826], ["C", 0.3333, 0.1667, 0.1826], ["C", 0.5, 0.5, 0.1826], ["C", 0.6667, 0.8333, 0.1826], ["C", 0.5, 1.0, 0.1826], ["C", 0.6667, 0.3333, 0.1826], ["C", 0.8333, 0.6667, 0.1826], ["C", 0.8333, 0.1667, 0.1826], ["Si", 1.0, 0.5, 0.2249], ["Si", 0.1667, 0.8333, 0.2249], ["Si", 0.0, 0.0, 0.2249], ["Si", 0.1667, 0.3333, 0.2249], ["Si", 0.3333, 0.6667, 0.2249], ["Si", 0.3333, 0.1667, 0.2249], ["Si", 0.5, 0.5, 0.2249], ["Si", 0.6667, 0.8333, 0.2249], ["Si", 0.5, 1.0, 0.2249], ["Si", 0.6667, 0.3333, 0.2249], ["Si", 0.8333, 0.6667, 0.2249], ["Si", 0.8333, 0.1667, 0.2249], ["C", 0.1667, 0.6667, 0.239], ["C", 0.3333, 0.0, 0.239], ["C", 0.1667, 0.1667, 0.239], ["C", 0.3333, 0.5, 0.239], ["C", 0.5, 0.8333, 0.239], ["C", 0.5, 0.3333, 0.239], ["C", 0.6667, 0.6667, 0.239], ["C", 0.8333, 0.0, 0.239], ["C", 0.6667, 0.1667, 0.239], ["C", 0.8333, 0.5, 0.239], ["C", 0.0, 0.8333, 0.239], ["C", 0.0, 0.3333, 0.239], ["H", 0.1667, 0.6667, 0.2628], ["H", 0.3333, 0.0, 0.2628], ["H", 0.1667, 0.1667, 0.2628], ["H", 0.3333, 0.5, 0.2628], ["H", 0.5, 0.8333, 0.2628], ["H", 0.5, 0.3333, 0.2628], ["H", 0.6667, 0.6667, 0.2628], ["H", 0.8333, 0.0, 0.2628], ["H", 0.6667, 0.1667, 0.2628], ["H", 0.8333, 0.5, 0.2628], ["H", 0.0, 0.8333, 0.2628], ["H", 0.0, 0.3333, 0.2628], ["O", 0.0037, 0.4871, 0.6481], ["O", 0.5072, 0.9985, 0.9633], ["Mg", 0.318, 0.3978, 0.746], ["Y", 0.0377, 0.9484, 0.8037], ["Mg", 0.5231, 0.1576, 0.6762], ["O", 0.9291, 0.7134, 0.8165], ["Y", 0.5449, 0.9099, 0.8108], ["O", 0.971, 0.9992, 0.9632], ["Y", 0.4028, 0.2506, 0.7981], ["Mg", 0.7973, 0.9407, 0.9352], ["Mg", 0.9659, 0.7266, 0.863], ["Y", 0.9207, 0.685, 0.7267], ["O", 0.0747, 0.945, 0.8538], ["O", 0.9801, 0.5221, 0.7054], ["O", 0.1748, 0.8314, 0.9002], ["O", 0.0574, 0.9173, 0.7078], ["O", 0.1529, 0.4558, 0.7498], ["Mg", 0.5901, 0.4361, 0.7348], ["O", 0.8531, 0.1539, 0.7547], ["O", 0.3079, 0.6968, 0.804], ["O", 0.9975, 0.4742, 0.9647], ["O", 0.4858, 0.4881, 0.9638], ["O", 0.8252, 0.1152, 0.9146], ["O", 0.5318, 0.8064, 0.8981], ["Y", 0.2979, 0.7094, 0.8695], ["O", 0.3193, 0.4241, 0.7014], ["Y", 0.527, 0.6771, 0.6817], ["O", 0.4593, 0.4652, 0.9076], ["O", 0.0048, 0.0112, 0.6485], ["O", 0.4064, 0.2568, 0.7459], ["O", 0.648, 0.8158, 0.9627], ["O", 0.6546, 0.3274, 0.9616], ["O", 0.7394, 0.2704, 0.8548], ["O", 0.5009, 0.0019, 0.6495], ["Mg", 0.7338, 0.2821, 0.8101], ["O", 0.2635, 0.0176, 0.7939], ["O", 0.4061, 0.003, 0.7107], ["Mg", 0.4054, 0.5769, 0.8085], ["O", 0.7029, 0.2446, 0.7073], ["O", 0.8268, 0.1757, 0.6475], ["O", 0.8357, 0.6565, 0.9607], ["O", 0.8403, 0.8038, 0.7602], ["O", 0.7407, 0.5751, 0.8753], ["O", 0.9373, 0.3977, 0.7958], ["Y", 0.6321, 0.0575, 0.884], ["O", 0.3416, 0.6694, 0.649], ["Y", 0.7311, 0.5004, 0.9253], ["Y", 0.2904, 0.6935, 0.75], ["O", 0.1531, 0.8392, 0.9639], ["O", 0.1655, 0.3265, 0.9613], ["Y", 0.0716, 0.629, 0.8041], ["O", 0.6708, 0.3383, 0.6498], ["Y", 0.3051, 0.045, 0.8701], ["O", 0.6293, 0.3929, 0.8129], ["O", 0.9948, 0.1109, 0.8215], ["O", 0.0525, 0.3096, 0.8771], ["O", 0.8534, 0.6796, 0.6484], ["Mg", 0.6866, 0.5179, 0.6657], ["O", 0.3936, 0.2608, 0.8497], ["O", 0.7823, 0.498, 0.7553], ["Y", 0.0532, 0.2683, 0.7878], ["O", 0.3963, 0.5841, 0.8531], ["Y", 0.6376, 0.7246, 0.8659], ["Mg", 0.8373, 0.3368, 0.6715], ["O", 0.5236, 0.5533, 0.7598], ["Y", 0.0067, 0.3278, 0.9263], ["Mg", 0.3458, 0.8518, 0.6743], ["Y", 0.1677, 0.5033, 0.6823], ["Mg", 0.6159, 0.3674, 0.8576], ["Y", 0.9248, 0.0182, 0.7319], ["O", 0.5213, 0.8373, 0.7625], ["O", 0.9171, 0.4731, 0.9099], ["Mg", 0.4947, 0.1463, 0.9434], ["O", 0.9922, 0.1717, 0.6962], ["O", 0.1802, 0.8339, 0.6495], ["Mg", 0.0228, 0.8523, 0.6649], ["O", 0.1729, 0.3483, 0.6471], ["O", 0.1218, 0.7546, 0.7567], ["Y", 0.2918, 0.3708, 0.8736], ["O", 0.6019, 0.1098, 0.7865], ["O", 0.5191, 0.517, 0.6482], ["O", 0.2338, 0.5614, 0.9096], ["O", 0.3498, 0.1703, 0.6508], ["Y", 0.9524, 0.0658, 0.869], ["O", 0.7199, 0.9583, 0.8521], ["O", 0.6154, 0.7176, 0.8155], ["Y", 0.7217, 0.6089, 0.7932], ["Y", 0.0898, 0.9538, 0.9289], ["Y", 0.6148, 0.0447, 0.7374], ["Mg", 0.8312, 0.0223, 0.6687], ["Y", 0.2494, 0.0146, 0.743], ["O", 0.5061, 0.1621, 0.9007], ["Y", 0.8937, 0.373, 0.7423], ["O", 0.3475, 0.7077, 0.7037], ["O", 0.6946, 0.8937, 0.7117], ["O", 0.1989, 0.1617, 0.9044], ["Y", 0.1308, 0.6619, 0.9353], ["Y", 0.1996, 0.2142, 0.6779], ["O", 0.312, 0.6715, 0.965], ["Mg", 0.639, 0.7562, 0.7476], ["O", 0.3282, 0.1557, 0.9622], ["O", 0.2893, 0.3749, 0.7966], ["O", 0.0701, 0.6109, 0.8527], ["O", 0.6837, 0.5934, 0.7045], ["Mg", 0.3297, 0.3141, 0.9395], ["O", 0.429, 0.938, 0.8527], ["O", 0.6773, 0.8407, 0.6489], ["Mg", 0.9384, 0.413, 0.868], ["O", 0.8793, 0.8754, 0.9031], ["O", 0.1066, 0.1112, 0.7622], ["Y", 0.4536, 0.6469, 0.9341]]}, "definitions": "The barrier for holes is the channel's valence edge less the insulator's, and that for electrons is the insulator's conduction edge less the channel's. By our own rule, the glass's valence edge passes over one filled level for every 20 anions, which in oxides usually puts it 0.2 to 0.7 eV under the highest, and with nitrogen can put it further. Its conduction edge passes over up to as many empty levels that are spread over fewer than ten atoms.", "run_times": ["r²SCAN and HSE06 on the channel's crystal (8 atoms): 8 s on 16 vCPUs (Intel Xeon).", "melt, quench and vibrations of the glass with PET-MAD, 6 runs (108 atoms): 1,832 to 1,926 s each on 4 vCPUs (AMD EPYC).", "r²SCAN relaxation of the glass in the DFT code, 6 runs (108 atoms): 109 to 269 s each on 16 vCPUs (AMD EPYC, Intel Xeon).", "levels of the glass in the DFT code, once with HSE06 and twice with dielectric-dependent PBE0, 6 runs (108 atoms): 342 to 834 s each on 16 vCPUs (AMD EPYC, Intel Xeon).", "melt and quench of the insulator on the channel with PET-MAD, 10 runs (279 atoms): 917 to 1,557 s each on 16 vCPUs (AMD EPYC, Intel Xeon).", "r²SCAN relaxation of the stack in the DFT code, 10 runs (375 atoms): 253 to 888 s each on 16 vCPUs (AMD EPYC, Intel Xeon)."]}